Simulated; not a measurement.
{"formula": "NaCa3MgFeSi4O14", "space_group": "P1", "property": "magnetic ordering temperature, exchange couplings and magnons", "method": {"name": "r²SCAN+U (U = 2.5 eV on Fe) fit to collinear orders' energies, with a classical Monte Carlo", "program": "The DFT code and UppASD 6.0.2", "known_error": "On oxides and fluorides with a U it was mostly too low, and came within a quarter of the measured ordering temperature for 7 of 9 in our first test but only 1 of 11 in a second, where it gave 0.1 to 2 times the measured one, and it was far too high for a ferromagnetic iodide."}, "notes": ["These values belong to the calculated collinear order, which may well not be the real one, and another order would have others.", "The couplings are from the energies of collinear orders, with the relaxed crystal held. 14 runs were made, in cells of up to 48 atoms. The k-meshes have 16 to 27 points.", "The model leaves out anisotropy, which can hold a collinear order against a small gain.", "The Curie–Weiss temperature is much rougher than an ordering temperature, and can have the wrong sign where couplings compete.", "A coupling's neighbours are the number of such pairs that an atom of its first site has, on average.", "With the same couplings, quantum spins S would have mean-field and Curie–Weiss temperatures (S + 1)/S times as large as these classical ones.", "With a U the couplings and magnons may still be too strong. Classical spins order too low, which can hide that in the temperature.", "The remaining notes are on the crystal's structure and ground state.", "In our tests on oxides, the gap in r²SCAN with a U missed measured ones by 0.5 eV on average, and was about as often too wide as too narrow.", "r²SCAN+U can choose the wrong magnetic order, or give one to a crystal that really has none."], "caution": "Some of these results are doubtful; see the notes after them.", "values": {"curie_temperature_K": null, "mean_field_temperature_K": null, "curie_weiss_temperature_K": -1.1, "model_keeps_the_order": false, "magnon_bandwidth_meV": null, "mean_spins_with_what_they_induce_μB": {"Fe": 5.0}, "chief_couplings": [{"pair": "Fe–Fe", "distance_Å": 7.77, "neighbours": 2, "J_meV": -0.08}, {"pair": "Fe–Fe", "distance_Å": 7.86, "neighbours": 2, "J_meV": -0.05}]}, "structure": {"cell": {"a": 5.038, "b": 7.773, "c": 7.861, "alpha": 89.63, "beta": 87.92, "gamma": 89.58}, "sites": [["Na", "1a", 0.0029, -0.0083, -0.0006], ["Ca", "1a", 0.0026, 0.3395, 0.3197], ["Ca", "1a", 0.9762, 0.8305, 0.4919], ["Ca", "1a", 1.0115, 0.5249, 0.8525], ["Mg", "1a", 0.4945, 0.6722, 0.1684], ["Fe", "1a", 0.5057, 0.1903, 0.6686], ["Si", "1a", 0.4236, 0.5406, 0.5206], ["Si", "1a", 0.4494, 0.8153, 0.803], ["Si", "1a", 0.5515, 0.0387, 0.3097], ["Si", "1a", 0.5678, 0.3221, 0.0306], ["O", "1a", 0.2362, 0.0476, 0.333], ["O", "1a", 0.2529, 0.3415, 0.0369], ["O", "1a", 0.264, 0.5894, 0.3518], ["O", "1a", 0.2747, 0.3674, 0.5987], ["O", "1a", 0.3012, 0.7459, 0.9749], ["O", "1a", 0.3219, 1.004, 0.7611], ["O", "1a", 0.3155, 0.6917, 0.6551], ["O", "1a", 0.6718, 0.1646, 0.1547], ["O", "1a", 0.7054, 0.2843, 0.8419], ["O", "1a", 0.6868, 0.8542, 0.2715], ["O", "1a", 0.707, 0.1114, 0.4774], ["O", "1a", 0.73, 0.4874, 0.0969], ["O", "1a", 0.7383, 0.5281, 0.5051], ["O", "1a", 0.7663, 0.801, 0.787]], "relaxed_in": "r²SCAN+U (U = 2.5 eV on Fe)", "starting_structure": "a calculated one from the Materials Project"}, "ground_state": {"method": "r²SCAN+U", "program": "dft", "energy_above_hull_meV_per_atom": 31, "magnetic_order": "ferromagnetic", "kind_of_order_is_decided_in_this_method": false}, "notes_on_the_results": {"notes": ["They are fitted to E = −Σ J e·e over pairs of unit vectors, so a positive J favours parallel spins. There are 5 couplings, out to 9.2 Å, which take in those of longer bonds. Of the couplings, 3 are too small to tell from none, and taken as none. The fit misses the energies by 0.00 meV per spin, where those energies span 0.28 meV per spin. One of the orders lies 0.27 meV per spin below the calculated order.", "All of one atom's couplings add up to: Fe −0.28 meV.", "Cooled in UppASD, the model ends in a spiral or canted state, 0.28 meV per spin below this order. In that state the Fe–Fe pairs at 7.77 Å that are parallel in this order have a mean cosine of −1.00, and the Fe–Fe pairs at 7.86 Å that are parallel in this order have a mean cosine of −1.00.", "In a classical Monte Carlo (UppASD) the cooled state orders at 0.45 K, against 1.1 K in mean field. Since that state isn't the collinear order that was calculated, neither of its temperatures is given as a value. In one direction its order has next to no stiffness, since its layers or chains are hardly coupled or since couplings cancel, and a lone layer or chain of such spins never quite orders. So the Monte Carlo's figure is only an estimate: the temperature at which the order spreads across the finite sample that was simulated, or across one of its layers. Whether and where the real crystal orders would depend on its anisotropy and on quantum fluctuations, which are left out.", "The remaining notes are on the crystal's structure and ground state.", "The magnetic order is undecided, since the lowest states are too close to rank with confidence.", "The gap depends on the order: in r²SCAN+U and on the same k-points, another state, with opposed spins and no net moment, has a gap that is 0.07 eV wider."]}, "run_times": {"this_property": ["r²SCAN+U single point, 14 runs (48 atoms, spin-polarised): from 23 s (16 k-points) to 54 s (3×3×3 k-mesh) on 16 vCPUs (Intel Xeon), summing to 9.2 min.", "UppASD, classical Heisenberg Monte Carlo temperature scan with the model's ground state (1 spin and 2 couplings per cell, supercells of some thousands of spins): 65 s on 16 vCPUs (AMD EPYC).", "Together these used 2.7 vCPU-hours."]}}